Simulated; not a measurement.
{"material": "amorphous Ta₀.₈Al₀.₂O₂.₃ on 4H-SiC", "family": "amorphous insulators on GaN and silicon carbide", "design": {"channel": "4H-SiC", "host": "Ta", "guest": "Al", "share": 0.2, "nitrogen": 0}, "what": "one cell of amorphous Ta₀.₈Al₀.₂O₂.₃", "formula": "Al6Ta24O69", "method": "Quenched from the melt with the learned potential PET-MAD, which also gave the vibrations, and relaxed with its cell in r²SCAN (our DFT code). The gap with vibrations is from one snapshot, so its difference from the gap at rest is noisy. A gap is at Γ. It passes over one filled level for every 20 anions, and up to as many empty ones that are spread over fewer than ten atoms. The optical permittivity is from r²SCAN in VASP.", "check_against_measurements": {"summary": "Barriers for holes were compared with 18 photoemission values from three groups, mostly of simple oxides on GaN. A change of insulator within one group's values was 0.63 eV off, against 1.03 eV for predicting no change, but among the metal oxides alone it was hardly better than predicting no change. Barriers for electrons failed the same check (1.6 eV off, no better than no change), and oxynitrides, the interface's own dipole and the other properties are unchecked.", "properties": {"barrier for holes": {"bar": "missed, with an error in a change of 0.63 eV, where 0.5 was allowed and predicting no change gives 1.03", "least_change_taken_as_resolved": "0.65 eV"}}, "failed": {"barrier for electrons": "an error in a change of 1.63 eV, against a bar of 0.50 and 1.60 for predicting no change"}}, "known_limit": "Against 12 measured cases on GaN and SiC, ten of this method's conduction edges were within about 0.8 eV, as often high as low. MgO's was about 3 eV too low, and that of an oxide of Al and Ti 1.5 eV too high. So a change in the barrier for electrons between insulators was no better than predicting none.", "caveats": ["By our own rule, a cell is partly crystallised if its cations' strongest Bragg peak is over half a perfect crystal's. Glassy ones have 0.15 to 0.4 of it, and some lie between.", "The hybrid's gaps of these glasses can miss those of real films by about 2 eV either way. Silica's is 9.9 eV against a measured 8.9 (Afanas'ev and Stesmans, 2000), and MgO's barriers on GaN are 2.3 eV for holes and 0.1 for electrons, against a measured 1.2 and 2.8 (Supardan and colleagues, 2019)."], "quench_ps": 13.8, "partly_crystallised": false, "density_g_cm3": 6.497, "optical_permittivity_zz": 3.786, "gap_ev": {"r2scan": 4.057, "hse06": 5.103, "dielectric_dependent_pbe0": 6.001, "dielectric_dependent_pbe0_with_vibrations": 5.806}, "cations": {"Al": {"anions_around": 4.333, "median_bond_angstrom": 1.791}, "Ta": {"anions_around": 5.542, "median_bond_angstrom": 1.963}}, "largest_force_left_ev_angstrom": 0.047, "structure_from_learned_potential": {"lattice_angstrom": [[11.298, 0.0, 0.0], [0.0, 11.298, 0.0], [0.0, 0.0, 11.298]], "sites_fractional": [["Al", 0.1237, 0.2277, 0.9491], ["Ta", 0.6752, 0.9972, 0.3622], ["Al", 0.2519, 0.1892, 0.5188], ["Ta", 0.5265, 0.6602, 0.2458], ["Ta", 0.9848, 0.1084, 0.4068], ["O", 0.942, 0.4971, 0.5038], ["O", 0.7973, 0.7817, 0.6674], ["Ta", 0.0093, 0.186, 0.6931], ["O", 0.6553, 0.1513, 0.2664], ["O", 0.1999, 0.5037, 0.7524], ["O", 0.4143, 0.8775, 0.9845], ["O", 0.1094, 0.8766, 0.0622], ["O", 0.701, 0.9092, 0.2277], ["Ta", 0.3599, 0.9325, 0.3367], ["O", 0.4409, 0.2985, 0.3485], ["O", 0.8419, 0.0471, 0.3686], ["O", 0.3129, 0.546, 0.3344], ["O", 0.5944, 0.5615, 0.9277], ["O", 0.004, 0.7894, 0.8784], ["O", 0.862, 0.1965, 0.7861], ["O", 0.3018, 0.0465, 0.4631], ["O", 0.71, 0.0092, 0.6966], ["Al", 0.8382, 0.6687, 0.2524], ["O", 0.6547, 0.0521, 0.0293], ["Ta", 0.6147, 0.2895, 0.3628], ["O", 0.3962, 0.5322, 0.584], ["Ta", 0.9085, 0.8699, 0.7711], ["Ta", 0.9057, 0.6569, 0.5534], ["O", 0.3306, 0.1597, 0.6519], ["O", 0.2429, 0.8104, 0.3936], ["O", 0.7462, 0.5998, 0.5265], ["O", 0.4883, 0.9524, 0.633], ["O", 0.4179, 0.3839, 0.7782], ["O", 0.101, 0.1626, 0.5404], ["O", 0.9923, 0.1546, 0.9992], ["Ta", 0.6287, 0.414, 0.8494], ["Ta", 0.0368, 0.7221, 0.0365], ["O", 0.5462, 0.7208, 0.5763], ["O", 0.6809, 0.893, 0.4872], ["O", 0.4556, 0.795, 0.3035], ["Ta", 0.731, 0.1624, 0.6482], ["O", 0.894, 0.9708, 0.1104], ["O", 0.0174, 0.3504, 0.9194], ["O", 0.0841, 0.4822, 0.323], ["Ta", 0.0465, 0.0263, 0.1017], ["Ta", 0.9169, 0.4192, 0.3618], ["Ta", 0.1358, 0.8377, 0.5307], ["O", 0.3989, 0.1114, 0.8775], ["Ta", 0.3653, 0.028, 0.0292], ["O", 0.3071, 0.9751, 0.1927], ["O", 0.8933, 0.7276, 0.1149], ["Ta", 0.1646, 0.6187, 0.3307], ["O", 0.2001, 0.0934, 0.0222], ["O", 0.2624, 0.339, 0.4937], ["O", 0.7808, 0.2444, 0.0521], ["O", 0.8066, 0.9088, 0.895], ["O", 0.393, 0.6423, 0.8333], ["Ta", 0.5902, 0.5611, 0.5553], ["Ta", 0.5073, 0.7095, 0.9357], ["O", 0.0074, 0.7885, 0.6306], ["O", 0.641, 0.2712, 0.7292], ["O", 0.2579, 0.3082, 0.9458], ["O", 0.1549, 0.1853, 0.7937], ["O", 0.5521, 0.3887, 0.5077], ["O", 0.5818, 0.7936, 0.8038], ["Al", 0.3501, 0.0068, 0.6179], ["O", 0.0492, 0.9542, 0.4605], ["Ta", 0.0471, 0.4854, 0.8041], ["O", 0.5252, 0.5543, 0.3771], ["O", 0.1285, 0.6785, 0.1804], ["O", 0.5031, 0.0095, 0.3592], ["O", 0.6554, 0.1579, 0.4932], ["O", 0.685, 0.6763, 0.242], ["O", 0.9871, 0.0084, 0.7292], ["O", 0.4568, 0.643, 0.0986], ["O", 0.8697, 0.517, 0.2404], ["O", 0.0195, 0.3499, 0.6929], ["O", 0.0587, 0.5803, 0.9514], ["Ta", 0.625, 0.2197, 0.0947], ["Al", 0.876, 0.2729, 0.9324], ["Al", 0.3539, 0.5266, 0.7378], ["O", 0.7861, 0.4002, 0.8801], ["O", 0.9798, 0.2643, 0.3437], ["O", 0.9487, 0.5814, 0.7142], ["O", 0.4644, 0.1316, 0.1051], ["O", 0.7608, 0.3641, 0.399], ["O", 0.0699, 0.0701, 0.2599], ["O", 0.1051, 0.666, 0.4857], ["Ta", 0.3308, 0.2453, 0.8134], ["Ta", 0.6199, 0.8538, 0.6526], ["O", 0.5625, 0.3069, 0.964], ["Ta", 0.3886, 0.4297, 0.4403], ["O", 0.2408, 0.8993, 0.6405], ["Ta", 0.7361, 0.9165, 0.0534], ["O", 0.8985, 0.7134, 0.392], ["O", 0.6378, 0.7873, 0.0285], ["O", 0.887, 0.1693, 0.5628], ["O", 0.6123, 0.3522, 0.2055], ["O", 0.6128, 0.5115, 0.7075]]}, "structure_after_r2scan": {"lattice_angstrom": [[11.488, 0.025, -0.153], [0.025, 11.215, -0.23], [-0.153, -0.23, 11.133]], "sites_fractional": [["Al", 0.1254, 0.2346, 0.9571], ["Ta", 0.6725, 0.9999, 0.3629], ["Al", 0.2488, 0.1875, 0.5205], ["Ta", 0.5273, 0.6566, 0.25], ["Ta", 0.981, 0.1046, 0.4071], ["O", 0.9451, 0.4988, 0.5024], ["O", 0.7949, 0.7836, 0.6652], ["Ta", 0.0117, 0.1858, 0.6961], ["O", 0.6551, 0.1504, 0.2598], ["O", 0.2024, 0.4991, 0.7516], ["O", 0.4194, 0.8752, 0.9835], ["O", 0.1124, 0.8784, 0.0631], ["O", 0.7007, 0.9098, 0.2235], ["Ta", 0.3622, 0.9295, 0.3398], ["O", 0.4467, 0.298, 0.3322], ["O", 0.8411, 0.0415, 0.3637], ["O", 0.313, 0.5404, 0.3293], ["O", 0.5856, 0.5595, 0.9322], ["O", 0.9945, 0.7889, 0.8817], ["O", 0.8633, 0.2027, 0.7843], ["O", 0.3022, 0.0439, 0.4669], ["O", 0.7083, 0.0124, 0.6953], ["Al", 0.834, 0.666, 0.2495], ["O", 0.6479, 0.0449, 0.0245], ["Ta", 0.6192, 0.2929, 0.3583], ["O", 0.3994, 0.5271, 0.5824], ["Ta", 0.9087, 0.8736, 0.7715], ["Ta", 0.8995, 0.6587, 0.5561], ["O", 0.3275, 0.1649, 0.6569], ["O", 0.2422, 0.8114, 0.3954], ["O", 0.7457, 0.5927, 0.5314], ["O", 0.485, 0.9521, 0.6309], ["O", 0.417, 0.3858, 0.7832], ["O", 0.1012, 0.1627, 0.5438], ["O", 0.9958, 0.165, 0.0061], ["Ta", 0.6263, 0.4143, 0.8536], ["Ta", 0.0337, 0.7265, 0.0421], ["O", 0.5489, 0.7176, 0.5703], ["O", 0.6755, 0.8928, 0.4834], ["O", 0.4576, 0.788, 0.3223], ["Ta", 0.7354, 0.1636, 0.6491], ["O", 0.8979, 0.9743, 0.1057], ["O", 0.0175, 0.3559, 0.9204], ["O", 0.0807, 0.4792, 0.3163], ["Ta", 0.0485, 0.031, 0.1018], ["Ta", 0.9174, 0.4197, 0.3564], ["Ta", 0.136, 0.8378, 0.5314], ["O", 0.3893, 0.1048, 0.8774], ["Ta", 0.3628, 0.0274, 0.0318], ["O", 0.3108, 0.9674, 0.1918], ["O", 0.8913, 0.7296, 0.1187], ["Ta", 0.1663, 0.6138, 0.3314], ["O", 0.2, 0.0964, 0.0269], ["O", 0.2663, 0.3311, 0.4795], ["O", 0.7791, 0.2382, 0.0465], ["O", 0.8045, 0.9169, 0.8897], ["O", 0.3936, 0.6472, 0.8271], ["Ta", 0.5916, 0.5553, 0.5563], ["Ta", 0.5056, 0.7169, 0.9346], ["O", 0.0041, 0.793, 0.6277], ["O", 0.642, 0.272, 0.7266], ["O", 0.2593, 0.3133, 0.9584], ["O", 0.1572, 0.1927, 0.798], ["O", 0.5508, 0.381, 0.5077], ["O", 0.5795, 0.7958, 0.8001], ["Al", 0.3484, 0.0089, 0.6259], ["O", 0.047, 0.9512, 0.4593], ["Ta", 0.0516, 0.4873, 0.8029], ["O", 0.5272, 0.5424, 0.3733], ["O", 0.1238, 0.683, 0.1869], ["O", 0.5021, 0.0118, 0.355], ["O", 0.6628, 0.1583, 0.487], ["O", 0.6826, 0.6771, 0.2465], ["O", 0.9906, 0.0133, 0.7404], ["O", 0.4583, 0.6552, 0.0984], ["O", 0.8639, 0.5125, 0.2332], ["O", 0.016, 0.3515, 0.6905], ["O", 0.0656, 0.5845, 0.9549], ["Ta", 0.6267, 0.2155, 0.088], ["Al", 0.8771, 0.2794, 0.9355], ["Al", 0.3535, 0.524, 0.7347], ["O", 0.7814, 0.4039, 0.8912], ["O", 0.9724, 0.2604, 0.3435], ["O", 0.9547, 0.5864, 0.7169], ["O", 0.462, 0.1331, 0.1056], ["O", 0.7623, 0.3695, 0.398], ["O", 0.0756, 0.0703, 0.2639], ["O", 0.1126, 0.6642, 0.4866], ["Ta", 0.3312, 0.2491, 0.824], ["Ta", 0.6171, 0.8556, 0.6511], ["O", 0.5584, 0.2976, 0.9562], ["Ta", 0.3898, 0.4228, 0.4318], ["O", 0.2386, 0.9046, 0.6469], ["Ta", 0.7392, 0.9161, 0.0514], ["O", 0.8936, 0.7101, 0.395], ["O", 0.6501, 0.7814, 0.0185], ["O", 0.8901, 0.161, 0.5633], ["O", 0.6171, 0.3533, 0.1998], ["O", 0.6166, 0.5102, 0.7101]]}, "run_times": ["r²SCAN and HSE06 on the channel's crystal in our DFT code (8 atoms): 8 s on 16 vCPUs (Intel Xeon).", "melt, quench and vibrations of the glass with PET-MAD, 6 runs (99 atoms): 953 to 1,958 s each on 4 vCPUs (AMD EPYC, Intel Xeon).", "r²SCAN relaxation of the glass in our DFT code, 6 runs (99 atoms): 158 to 726 s each on 16 vCPUs (AMD EPYC, Intel Xeon).", "levels of the glass in our DFT code, once with HSE06 and twice with dielectric-dependent PBE0, 6 runs (99 atoms): 234 to 569 s each on 16 vCPUs (AMD EPYC, Intel Xeon).", "melt and quench of the insulator on the channel with PET-MAD, 10 runs (279 atoms): 725 to 3,157 s each on 16 vCPUs (AMD EPYC, Intel Xeon).", "r²SCAN relaxation of the stack in our DFT code, 10 runs (375 atoms): 165 to 939 s each on 16 vCPUs (AMD EPYC, Intel Xeon)."]}